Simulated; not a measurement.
{"series": "Guests put into the same voids of amorphous Zr₄₁Si₁₁N₄₈, in which only the guest changes", "guest": "Ag", "host": "amorphous Zr₄₁Si₁₁N₄₈", "what": "One extra Ag atom, put in turn into each cell's roomiest void and the roomiest that lies 4.5 Å or more from that, and the lowest way that was found out of the place in which it comes to rest. That can be the site of a host atom, which it has pushed away. These are single hops, often uphill or with neighbours moving too, and not a path across the film.", "method": "Plane-wave PAW DFT in our DFT code, in neutral cells at the host's own lattice, with a Gaussian smearing of 0.1 eV and no vibrational terms. r²SCAN relaxed the atoms to about 0.025 eV/Å, and ran climbing-image elastic bands to 0.06, at the one k-point (¼, ¼, ¼) and without the program's default test that a top has only one unstable direction. Its energies are single points with a search for lower electronic states, on a shifted 2×2×2 mesh, with a smooth cutoff centred on 510 eV, and are extrapolated to no smearing. PBEsol and RPBE have the same structures, scaled to the host's volume in that functional, with no relaxation or search of their own, so a very low barrier can come out negative. They start from r²SCAN's state, or for a foreign guest from V to Ni afresh, with a moment on it.", "search": "The learned potential PET-MAD-S 1.6 let the guest fall, up to six times, to any lower state that it found within 2 Å or behind a barrier under 0.3 eV. It then pulled it in up to 16 directions until it rested in a well 2 Å or more away, and relaxed up to six of those paths. r²SCAN ran up to four of the lowest. From r²SCAN's start, another learned potential then made bands to up to 32 points around the guest, and r²SCAN ran up to three of the lowest. Where r²SCAN met a lower start, both searches proposed again from there, for up to six rounds in all. r²SCAN's lowest band from the last start that moves the guest 1.8 Å or more is given, with any that ends in a well preferred.", "definitions": "The solution energy is the cell's with the guest, less the host's and that of an atom of the guest's element. Where the host relaxed to a lower state once the guest was taken out, that state is the reference (host_settled_by_eV). The barrier is the path's top over its start, and the top over the element is the sum of those two. Any settling of the glass along the path counts in its top and end. An element's reference is its crystal, relaxed in each functional: face-centred cubic Ag. A rate is (kT/h) exp(−barrier/kT), with that prefactor assumed, for a guest that is already at the start. It ignores the hop back, and so is no rate of diffusion. Neighbours lie within 0.45 Å of the sum of the two covalent radii. Charges and volumes are Bader's, and are null where the program warned of unstable basins at or beside the guest, and for Be, whose charges proved erratic. Moments are Hirshfeld's, and in a host that is otherwise no magnet a small one on the cell alone may be an artefact. atoms_near lists those within 3.6 Å of the guest, by their x, y and z from it in Å. band is at the one k-point, and gives each image's distance of the guest from its start in Å, and its energy in eV. Of the other bands, an unfinished one was usually stopped as too high, so its top is no saddle, and one to no well ends under 0.05 eV below its top. band's_warnings are the program's own codes. estimated_change_at_a_relaxed_volume_eV comes from the pressures and the bulk modulus, and isn't included in any value.", "lab_check": "This missed its check. It rests on three loose measurements of Cu's activation energy, with a mark of 25% on average. The last probably includes the energy of solution, and our mean top over the element is 58% under it. We found no value that we could use for amorphous Ta–N, Ta–Si–N, Ti–Si–N, W–N or a carbide. In 32 scored cases in metallic glasses the same barrier was on average 53% off, and too low in all. So these single hops' barriers and rates shouldn't be taken for those of long-range diffusion. No solution energy was checked.", "known_errors": "Sites differ, so in nitrides and carbides a case's mean solution energy has a standard error of about 0.24 eV (34% of its typical size), and its mean barrier one of 0.23 eV (18%). In other hosts those are 0.16 eV (26%) and 0.18 eV (16%). A missed path leaves a barrier too high, and a missed site leaves a solution energy too high and usually its barrier too low. A settling of the glass that no run exposed counts as binding, and leaves a solution energy too low. The later rounds of the search lowered the first round's top by over 0.1 eV in 161 of 791 voids. In 5% of hops the motion across the top is chiefly the host's, so the barrier of the guest's own step may differ. In 15 cases, a search twice as hard from another seed moved 90 solution energies by a mean of 0.24 eV (31% of their mean size): 22 down and 14 up by over 0.1 eV, and at worst by 2.0. It moved 88 barriers by a mean of 0.29 eV (22% of their mean size): 22 down and 24 up by over 0.1 eV, and at worst by 2.5. It moved those 15 cases' mean barriers by a mean of 0.16 eV (12% of their mean size). Going from the one k-point to the mesh moved 1309 barriers of voids and vacancies by a mean of 0.05 eV (5% of their mean size), and a 3×3×3 mesh then moved 16 voids' barriers by a mean of 0.02 eV (1% of their mean size). VASP's r²SCAN, on the same structures, differed from 23 barriers by a mean of 0.005 eV (0.5% of their mean size). The test of a top's order left 13 voids' barriers unchanged, 12 of them in metallic glasses. Three more, in trial cells of nitrides, gave no comparison, as the repeat found a lower start. No larger cell was tried.", "the_host": {"cells": "3 periodic cells with no surface, chosen from four or five for a low energy and no strong Bragg peak, though so small a cell can be partly ordered or demixed. Learned potentials quenched them from the melt (NEP89, under 1 GPa, at about 100 and 500 K/ps; PET-MAD-S 1.6 at about 200 K/ps), with springs to keep hot anions from pairing. The learned PET-MAD-S 1.6 annealed each briefly and kept whichever of 430 or more local disturbances, swaps of unlike atoms among them, lowered it, and r²SCAN relaxed it to about zero stress. Such a glass can still settle further, and a deposited film can be more porous, less pure or crystalline.", "atoms_in_a_cell": {"N": 54, "Si": 12, "Zr": 46}, "in_r²SCAN_without_spin": {"density_g_cm3": 5.44, "one_cell's_rough_bulk_modulus_GPa": 140, "states_at_the_Fermi_level_per_eV_and_atom": 0.15}}, "over_the_voids": {"solution_energy_eV": {"count": 6, "mean": {"PBEsol": 0.87, "RPBE": 1.25}, "r²SCAN's_range": [0.55, 1.84], "r²SCAN's_standard_error": 0.21, "methods'_agreement_beyond_0.05_eV": {"on_each_member's_sign": {"agree": 6, "disagree": 0}, "on_each_pair's_order": {"agree": 15, "disagree": 0}}}, "barrier_eV": {"count": 6, "mean": {"r²SCAN": 0.93, "PBEsol": 0.91, "RPBE": 0.85}, "r²SCAN's_range": [0.41, 1.6], "r²SCAN's_standard_error": 0.19, "methods'_agreement_beyond_0.05_eV": {"on_each_member's_sign": {"agree": 6, "disagree": 0}, "on_each_pair's_order": {"agree": 13, "disagree": 1, "too_close_to_tell": 1}}}, "top_over_the_element_eV": {"count": 6, "mean": {"r²SCAN": 2.11, "PBEsol": 1.78, "RPBE": 2.1}, "r²SCAN's_range": [1.72, 2.39], "r²SCAN's_standard_error": 0.1, "methods'_agreement_beyond_0.05_eV": {"on_each_member's_sign": {"agree": 6, "disagree": 0}, "on_each_pair's_order": {"agree": 11, "disagree": 2, "too_close_to_tell": 2}}}}, "voids": [{"cell": 1, "solution_energy_eV": {"r²SCAN": 1.84, "PBEsol": 1.46, "RPBE": 1.97}, "barrier_eV": {"r²SCAN": 0.41, "RPBE": 0.29}, "top_over_the_element_eV": {"r²SCAN": 2.26, "PBEsol": 2.01, "RPBE": 2.26}, "end_over_start_eV": {"r²SCAN": 0.12, "PBEsol": 0.25, "RPBE": 0.03}, "log10_of_the_hop's_rate_per_s": {"100 °C": {"r²SCAN": 7.3, "PBEsol": 5.4, "RPBE": 9.0, "spread": 3.6}, "400 °C": {"r²SCAN": 10.1, "PBEsol": 9.0, "RPBE": 11.0, "spread": 2.0}}, "in_r²SCAN": {"start's_distance_from_the_void_Å": 1.9, "at_the_start": {"neighbours": {"N": {"count": 1, "shortest_Å": 2.2, "mean_Å": 2.2}, "Si": {"count": 2, "shortest_Å": 2.52, "mean_Å": 2.57}, "Zr": {"count": 7, "shortest_Å": 2.65, "mean_Å": 3.07}}, "charge_e": -0.52, "volume_Å³": 21.6, "moment_μB": 0.0}, "host_atoms_displaced_over_1_Å_at_the_start": {}, "rise_in_the_cell's_pressure_on_insertion_GPa": 0.34, "estimated_change_at_a_relaxed_volume_eV": {"solution_energy": 0.0, "barrier": -0.02}, "at_the_top": {"neighbours": {"N": {"count": 2, "shortest_Å": 2.57, "mean_Å": 2.58}, "Zr": {"count": 6, "shortest_Å": 2.66, "mean_Å": 3.05}}, "charge_e": -0.17, "volume_Å³": 21.2, "moment_μB": 0.0, "atoms_near": "N -0.47 -2.22 1.22; N 2.55 -0.28 -0.32; Zr -1.38 2.20 0.58; N -2.72 0.58 0.25; Zr 1.58 -2.18 0.85; Zr 1.68 -0.80 -2.18; N 0.44 -2.41 -1.50; Zr -2.28 -1.02 1.62; N 0.93 2.87 0.19; Si -0.66 0.80 2.96; N -1.62 2.43 -1.61; Zr 2.64 2.03 -0.83; Si 3.34 -0.02 1.15; Zr -2.93 0.69 -1.85"}, "moving_most_across_the_top": "the guest", "at_the_end": {"neighbours": {"N": {"count": 2, "shortest_Å": 2.3, "mean_Å": 2.4}, "Si": {"count": 2, "shortest_Å": 2.57, "mean_Å": 2.74}, "Zr": {"count": 6, "shortest_Å": 2.68, "mean_Å": 3.04}}, "charge_e": -0.09, "volume_Å³": 19.7, "moment_μB": 0.0}, "jump_Å": 2.72, "neighbours_left_behind": 7, "other_atoms_that_moved_over_1_Å": [], "band": [[0.0, 0.0], [0.5, 0.25], [1.4, 0.24], [1.7, 0.16], [2.0, 0.42], [2.4, 0.24], [2.7, 0.12]], "other_bands'_tops_eV": ["0.51", "1.42 (unfinished)", "1.47 (unfinished)"], "moved_with_spin": false, "rise_in_the_cell's_pressure_from_start_to_top_GPa": 0.51}}, {"cell": 1, "solution_energy_eV": {"r²SCAN": 1.56, "PBEsol": 1.24, "RPBE": 1.61}, "barrier_eV": {"r²SCAN": 0.83, "PBEsol": 0.79, "RPBE": 0.8}, "top_over_the_element_eV": {"r²SCAN": 2.39, "PBEsol": 2.03, "RPBE": 2.41}, "end_over_start_eV": {"r²SCAN": 0.69, "PBEsol": 0.62, "RPBE": 0.6}, "log10_of_the_hop's_rate_per_s": {"100 °C": {"r²SCAN": 1.7, "PBEsol": 2.2, "RPBE": 2.2, "spread": 0.5}, "400 °C": {"r²SCAN": 6.9, "PBEsol": 7.2, "RPBE": 7.2, "spread": 0.3}}, "in_r²SCAN": {"start's_distance_from_the_void_Å": 0.3, "at_the_start": {"neighbours": {"N": {"count": 1, "shortest_Å": 2.6, "mean_Å": 2.6}, "Zr": {"count": 7, "shortest_Å": 2.74, "mean_Å": 2.94}}, "charge_e": -0.53, "volume_Å³": 20.7, "moment_μB": 0.0, "atoms_near": "N 1.12 1.82 1.49; Zr 0.00 0.38 2.72; Zr -2.12 0.12 -1.85; N -2.12 -1.83 -0.62; N 1.69 -0.86 2.17; Zr 1.12 0.32 -2.65; Zr 1.69 -2.28 0.59; N -2.43 1.61 -0.03; Zr -2.79 -0.54 1.06; N 2.67 0.96 -1.07; N -0.57 -1.06 -2.82; Zr 1.24 2.75 -0.63; N -0.39 1.98 -2.33; Si -0.88 -2.38 -1.76; Zr 2.87 0.60 1.05; N 0.28 -3.31 -0.88"}, "host_atoms_displaced_over_1_Å_at_the_start": {}, "rise_in_the_cell's_pressure_on_insertion_GPa": 0.59, "estimated_change_at_a_relaxed_volume_eV": {"solution_energy": -0.01, "barrier": -0.03}, "at_the_top": {"neighbours": {"N": {"count": 2, "shortest_Å": 2.23, "mean_Å": 2.38}, "Si": {"count": 2, "shortest_Å": 2.35, "mean_Å": 2.58}, "Zr": {"count": 4, "shortest_Å": 2.75, "mean_Å": 2.78}}, "charge_e": -0.7, "volume_Å³": 22.3, "moment_μB": 0.0}, "moving_most_across_the_top": "Si, 2.3 Å from the guest", "at_the_end": {"neighbours": {"N": {"count": 1, "shortest_Å": 2.22, "mean_Å": 2.22}, "Si": {"count": 1, "shortest_Å": 2.28, "mean_Å": 2.28}, "Zr": {"count": 6, "shortest_Å": 2.74, "mean_Å": 3.06}}, "charge_e": -0.73, "volume_Å³": 22.2, "moment_μB": 0.0}, "jump_Å": 2.7, "neighbours_left_behind": 5, "other_atoms_that_moved_over_1_Å": ["Si 1.1"], "band": [[0.0, 0.0], [0.5, 0.18], [1.1, 0.62], [1.6, 0.62], [1.9, 0.69], [2.2, 0.83], [2.5, 0.77], [2.7, 0.72]], "other_bands'_tops_eV": ["0.87", "0.87", "0.95", "0.95", "1.53 (unfinished)"], "moved_with_spin": false, "rise_in_the_cell's_pressure_from_start_to_top_GPa": 0.53}}, {"cell": 2, "solution_energy_eV": {"r²SCAN": 0.55, "PBEsol": 0.29, "RPBE": 0.64}, "barrier_eV": {"r²SCAN": 1.6, "PBEsol": 1.24, "RPBE": 1.37}, "top_over_the_element_eV": {"r²SCAN": 2.15, "PBEsol": 1.53, "RPBE": 2.01}, "end_over_start_eV": {"r²SCAN": 1.39, "PBEsol": 1.27, "RPBE": 1.29}, "log10_of_the_hop's_rate_per_s": {"100 °C": {"r²SCAN": -8.7, "PBEsol": -3.9, "RPBE": -5.6, "spread": 4.8}, "400 °C": {"r²SCAN": 1.2, "PBEsol": 3.8, "RPBE": 2.9, "spread": 2.6}}, "in_r²SCAN": {"start's_distance_from_the_void_Å": 0.5, "at_the_start": {"neighbours": {"N": {"count": 1, "shortest_Å": 2.46, "mean_Å": 2.46}, "Si": {"count": 2, "shortest_Å": 2.48, "mean_Å": 2.5}, "Zr": {"count": 6, "shortest_Å": 2.93, "mean_Å": 3.2}}, "charge_e": -0.15, "volume_Å³": 20.1, "moment_μB": 0.0, "cell's_moment_μB": 0.3}, "host_atoms_displaced_over_1_Å_at_the_start": {}, "rise_in_the_cell's_pressure_on_insertion_GPa": 0.48, "estimated_change_at_a_relaxed_volume_eV": {"solution_energy": -0.01, "barrier": 0.01}, "at_the_top": {"neighbours": {"N": {"count": 1, "shortest_Å": 2.47, "mean_Å": 2.47}, "Si": {"count": 2, "shortest_Å": 2.41, "mean_Å": 2.55}, "Zr": {"count": 5, "shortest_Å": 2.78, "mean_Å": 3.24}}, "charge_e": -0.28, "volume_Å³": 23.1, "moment_μB": 0.0, "atoms_near": "Si -0.95 1.15 -1.89; N 1.73 0.27 1.73; N -1.84 0.57 1.84; Si 0.34 -2.39 -1.17; Zr 2.39 -1.39 0.29; Zr -1.50 2.36 0.81; Zr -1.82 -1.54 2.36; Si 1.45 -0.95 2.94; Zr 1.66 2.50 1.80"}, "moving_most_across_the_top": "the guest", "at_the_end": {"neighbours": {"N": {"count": 1, "shortest_Å": 2.27, "mean_Å": 2.27}, "Si": {"count": 1, "shortest_Å": 2.36, "mean_Å": 2.36}, "Zr": {"count": 6, "shortest_Å": 2.73, "mean_Å": 3.12}}, "charge_e": -0.6, "volume_Å³": 22.8, "moment_μB": 0.0}, "jump_Å": 3.22, "neighbours_left_behind": 6, "other_atoms_that_moved_over_1_Å": ["Zr 1.4"], "band": [[0.0, 0.0], [0.3, 0.14], [0.6, 0.56], [0.9, 1.03], [1.3, 1.42], [1.5, 1.48], [2.1, 1.52], [2.8, 1.35], [3.1, 1.34], [3.2, 1.28]], "other_bands'_tops_eV": ["1.52", "1.77 (unfinished)", "1.77 (unfinished)", "2.93 (unfinished)"], "moved_with_spin": false, "rise_in_the_cell's_pressure_from_start_to_top_GPa": -0.26}}, {"cell": 2, "solution_energy_eV": {"r²SCAN": 0.66, "PBEsol": 0.43, "RPBE": 0.72}, "barrier_eV": {"r²SCAN": 1.31, "PBEsol": 1.3, "RPBE": 1.28}, "top_over_the_element_eV": {"r²SCAN": 1.97, "PBEsol": 1.73, "RPBE": 2.01}, "end_over_start_eV": {"r²SCAN": 0.7, "RPBE": 0.69}, "log10_of_the_hop's_rate_per_s": {"100 °C": {"r²SCAN": -4.8, "PBEsol": -4.7, "RPBE": -4.5, "spread": 0.3}, "400 °C": {"r²SCAN": 3.4, "PBEsol": 3.4, "RPBE": 3.5, "spread": 0.1}}, "in_r²SCAN": {"start's_distance_from_the_void_Å": 0.5, "at_the_start": {"neighbours": {"Si": {"count": 2, "shortest_Å": 2.44, "mean_Å": 2.47}, "Zr": {"count": 4, "shortest_Å": 2.91, "mean_Å": 3.06}}, "charge_e": -0.34, "volume_Å³": 21.3, "moment_μB": 0.0, "cell's_moment_μB": 0.5, "atoms_near": "Si -0.55 0.71 -2.27; Si -0.50 -0.77 2.33; N -1.91 -0.41 -2.07; Zr 2.07 -1.78 1.00; N -0.63 2.37 -1.67; N 0.71 -2.93 -0.39; Zr -1.33 1.77 2.08; Zr -1.25 -2.53 -1.36; Zr 2.93 1.13 0.23; N 2.93 -0.82 -0.85; N 2.54 0.05 1.97; Si 0.09 3.26 -0.32; N -3.09 0.93 0.75; N -2.25 -2.41 0.56; N 1.63 2.91 0.46"}, "host_atoms_displaced_over_1_Å_at_the_start": {}, "rise_in_the_cell's_pressure_on_insertion_GPa": 0.67, "estimated_change_at_a_relaxed_volume_eV": {"solution_energy": -0.02, "barrier": -0.01}, "at_the_top": {"neighbours": {"N": {"count": 1, "shortest_Å": 2.5, "mean_Å": 2.5}, "Si": {"count": 1, "shortest_Å": 2.3, "mean_Å": 2.3}, "Zr": {"count": 5, "shortest_Å": 2.76, "mean_Å": 3.08}}, "charge_e": -0.38, "volume_Å³": 21.8, "moment_μB": 0.0, "cell's_moment_μB": 0.6}, "moving_most_across_the_top": "the guest", "at_the_end": {"neighbours": {"N": {"count": 2, "shortest_Å": 2.33, "mean_Å": 2.46}, "Si": {"count": 2, "shortest_Å": 2.39, "mean_Å": 2.49}, "Zr": {"count": 6, "shortest_Å": 2.71, "mean_Å": 3.05}}, "charge_e": -0.37, "volume_Å³": 19.4, "moment_μB": 0.0, "cell's_moment_μB": 0.3}, "jump_Å": 3.36, "neighbours_left_behind": 4, "other_atoms_that_moved_over_1_Å": [], "band": [[0.0, 0.0], [0.6, 0.39], [1.4, 0.73], [1.9, 0.83], [2.5, 1.25], [3.0, 0.86], [3.4, 0.65]], "other_bands'_tops_eV": ["1.25", "1.76 (unfinished)", "3.98 (unfinished)", "4.25 (unfinished)"], "moved_with_spin": false, "rise_in_the_cell's_pressure_from_start_to_top_GPa": 0.25}}, {"cell": 3, "solution_energy_eV": {"r²SCAN": 1.3, "PBEsol": 0.93, "RPBE": 1.32}, "barrier_eV": {"r²SCAN": 0.42, "PBEsol": 0.49, "RPBE": 0.26}, "top_over_the_element_eV": {"r²SCAN": 1.72, "PBEsol": 1.42, "RPBE": 1.59}, "end_over_start_eV": {"r²SCAN": -0.18, "PBEsol": -0.13, "RPBE": -0.35}, "log10_of_the_hop's_rate_per_s": {"100 °C": {"r²SCAN": 7.2, "PBEsol": 6.3, "RPBE": 9.3, "spread": 3.0}, "400 °C": {"r²SCAN": 10.0, "PBEsol": 9.5, "RPBE": 11.2, "spread": 1.7}}, "host_settled_by_eV": {"r²SCAN": 0.05}, "in_r²SCAN": {"start's_distance_from_the_void_Å": 1.1, "at_the_start": {"neighbours": {"N": {"count": 3, "shortest_Å": 2.36, "mean_Å": 2.38}, "Si": {"count": 3, "shortest_Å": 2.56, "mean_Å": 2.66}, "Zr": {"count": 6, "shortest_Å": 3.01, "mean_Å": 3.21}}, "charge_e": 0.14, "volume_Å³": 18.1, "moment_μB": 0.0, "atoms_near": "N -1.80 -0.28 -1.50; N 1.36 -0.02 -1.96; N 0.52 -0.21 2.32; Si 2.32 0.81 -0.71; Si -1.00 -1.05 2.25; Si 0.52 2.67 -0.27; N -2.30 -0.04 1.78; Zr -1.91 1.87 -1.38; N -1.35 -2.50 1.26; Zr -1.32 2.01 1.98; Zr 1.89 1.40 2.17; Zr -0.46 -0.69 -3.14; Zr 2.11 -1.99 -1.57; Zr -2.91 -1.58 -0.51"}, "host_atoms_displaced_over_1_Å_at_the_start": {}, "rise_in_the_cell's_pressure_on_insertion_GPa": 0.64, "estimated_change_at_a_relaxed_volume_eV": {"solution_energy": -0.01, "barrier": -0.08}, "at_the_top": {"neighbours": {"N": {"count": 1, "shortest_Å": 2.29, "mean_Å": 2.29}, "Si": {"count": 2, "shortest_Å": 2.41, "mean_Å": 2.45}, "Zr": {"count": 5, "shortest_Å": 2.81, "mean_Å": 3.07}}, "charge_e": -0.35, "volume_Å³": 19.9, "moment_μB": 0.0, "atoms_near": "N 0.91 -1.19 -1.73; Si 2.24 -0.56 -0.68; Si -0.96 2.31 0.01; N 0.26 -1.36 2.35; Zr -2.61 0.40 -0.97; Zr -1.46 0.95 2.25; Zr 1.64 0.21 2.37; N -2.26 -1.62 -1.44; N -2.49 -1.00 1.65; Zr 1.22 0.78 -2.79; Si -1.29 -2.13 2.20; N 0.36 1.67 3.16"}, "moving_most_across_the_top": "the guest", "at_the_end": {"neighbours": {"Si": {"count": 3, "shortest_Å": 2.49, "mean_Å": 2.53}, "Zr": {"count": 5, "shortest_Å": 2.92, "mean_Å": 3.1}}, "charge_e": -0.89, "volume_Å³": 24.2, "moment_μB": 0.0}, "jump_Å": 3.21, "neighbours_left_behind": 8, "other_atoms_that_moved_over_1_Å": ["Si 3.1", "Si 1.5", "Zr 1.1", "N 1.0"], "band": [[0.0, 0.0], [0.6, 0.16], [1.3, 0.45], [2.2, 0.17], [2.8, 0.21], [2.6, 0.32], [2.7, 0.14], [3.0, 0.07], [3.2, -0.11]], "other_bands'_tops_eV": ["0.83 (unfinished)", "0.87 (unfinished)", "1.18 (unfinished)", "0.93 (unfinished)"], "moved_with_spin": false, "rise_in_the_cell's_pressure_from_start_to_top_GPa": 1.05}}, {"cell": 3, "solution_energy_eV": {"PBEsol": 0.85, "RPBE": 1.21}, "barrier_eV": {"PBEsol": 1.11, "RPBE": 1.12}, "top_over_the_element_eV": {"PBEsol": 1.96, "RPBE": 2.34}, "end_over_start_eV": {"PBEsol": 0.61, "RPBE": 0.7}, "log10_of_the_hop's_rate_per_s": {"100 °C": {"r²SCAN": -0.8, "PBEsol": -2.1, "RPBE": -2.3, "spread": 1.5}, "400 °C": {"r²SCAN": 5.6, "PBEsol": 4.8, "RPBE": 4.7, "spread": 0.9}}, "host_settled_by_eV": {"r²SCAN": 0.12}, "in_r²SCAN": {"start's_distance_from_the_void_Å": 0.8, "at_the_start": {"neighbours": {"N": {"count": 1, "shortest_Å": 2.37, "mean_Å": 2.37}, "Si": {"count": 1, "shortest_Å": 2.49, "mean_Å": 2.49}, "Zr": {"count": 7, "shortest_Å": 2.88, "mean_Å": 3.07}}, "charge_e": -0.41, "volume_Å³": 20.9, "moment_μB": 0.0, "atoms_near": "N 2.21 -0.85 0.14; Si -0.70 -0.63 2.31; N 1.24 0.87 -2.38; Zr 2.15 0.34 1.89; Zr -1.26 -2.15 -1.46; Zr -0.94 0.81 -2.64; Zr -2.89 -0.30 0.66; N 1.97 2.17 0.97; N -2.69 -0.51 -1.46; N -0.93 2.68 -1.36; Zr 2.69 1.30 -1.05; Zr 1.39 -2.81 0.87; N -0.67 -3.24 0.32; Zr 0.43 3.39 0.02; N -0.47 -1.29 -3.20"}, "host_atoms_displaced_over_1_Å_at_the_start": {"N": 1}, "rise_in_the_cell's_pressure_on_insertion_GPa": 0.61, "estimated_change_at_a_relaxed_volume_eV": {"solution_energy": -0.03, "barrier": -0.03}, "at_the_top": {"neighbours": {"N": {"count": 2, "shortest_Å": 2.03, "mean_Å": 2.12}, "Si": {"count": 1, "shortest_Å": 2.79, "mean_Å": 2.79}, "Zr": {"count": 7, "shortest_Å": 2.75, "mean_Å": 3.11}}, "charge_e": 0.2, "volume_Å³": 18.6, "moment_μB": 0.0, "cell's_moment_μB": 0.5, "atoms_near": "N 0.91 0.07 1.82; N -1.58 -0.06 -1.53; N 0.08 2.34 -1.15; Zr 0.55 0.65 -2.61; Zr -2.63 -0.82 0.20; Si -0.13 -2.77 -0.33; Zr 0.18 -1.85 2.37; Zr 1.49 2.83 0.25; Zr -2.13 2.10 -1.20; Zr 2.95 -0.32 1.29; N -1.91 -2.01 1.79; N 3.02 1.51 0.07; N 2.40 -0.22 -2.41"}, "moving_most_across_the_top": "the guest", "at_the_end": {"neighbours": {"N": {"count": 2, "shortest_Å": 2.2, "mean_Å": 2.37}, "Si": {"count": 1, "shortest_Å": 2.34, "mean_Å": 2.34}, "Zr": {"count": 6, "shortest_Å": 2.76, "mean_Å": 3.04}}, "charge_e": -0.11, "volume_Å³": 18.7, "moment_μB": 0.0, "cell's_moment_μB": 0.5}, "jump_Å": 3.33, "neighbours_left_behind": 5, "other_atoms_that_moved_over_1_Å": [], "band": [[0.0, 0.0], [0.9, 0.09], [1.0, 0.23], [1.0, 0.24], [1.0, 0.08], [0.1, 0.02], [0.1, 0.42], [0.7, 0.81], [1.7, 0.99], [2.2, 1.01], [3.3, 0.56]], "other_bands'_tops_eV": ["1.28 (unfinished)", "2.17 (unfinished)", "3.72 (unfinished)"], "proposed_paths_that_gave_no_band": 1, "moved_with_spin": false, "rise_in_the_cell's_pressure_from_start_to_top_GPa": 0.42}}], "run_times": ["a search for paths on the learned potential PET-MAD-S 1.6 (113 atoms): 1,668 s on 16 vCPUs (Intel Xeon).", "r²SCAN relaxations and elastic bands in our DFT code, for a guest in a void, 14 runs (113 atoms): 32 to 74 s each on one H100.", "searches for saddles and their ends with a learned potential, and not DFT, 6 runs (113 atoms): 51 to 99 s each on one shared H100.", "a search for paths on the learned potential PET-MAD-S 1.6, 2 runs (113 atoms): 1,620 to 2,128 s each on 4 vCPUs (AMD EPYC).", "searches for lower electronic states, and single points in r²SCAN, PBEsol and RPBE, in our DFT code, 8 runs (112 to 113 atoms): 26 to 125 s each on one H100.", "r²SCAN relaxation of an element's crystal in our DFT code (1 atoms): 8 s on 8 vCPUs (AMD EPYC).", "PBEsol relaxation of an element's crystal in our DFT code (1 atoms): 6 s on 8 vCPUs (AMD EPYC).", "RPBE relaxation of an element's crystal in our DFT code (1 atoms): 7 s on 8 vCPUs (AMD EPYC).", "searches for lower electronic states, and single points in r²SCAN, PBEsol and RPBE, in our DFT code, 3 runs (112 atoms): 25 to 44 s each on one H200."]}